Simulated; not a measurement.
{"formula": "EuPO4", "space_group": "P2_1/c", "property": "relaxed structure and ground state", "method": {"name": "PBE0", "program": "dft", "in_general": "The crystal is relaxed with density functional theory in a plane-wave PAW code, using PBE0, a hybrid functional with a quarter of exact exchange, with spin. DFT starts from a learned potential's guess (PET-MAD or PET-OMat) where that lies near the starting structure, and from the starting structure too where the guess goes far. A few collinear magnetic orders are tried wherever a moment survives, and the relaxation keeps the starting symmetry unless such an order lowers it. All this is at 0 K, for perfectly ordered crystals, without zero-point energy, spin–orbit coupling, a Hubbard U or long-range dispersion forces. Here r²SCAN relaxes each crystal first and searches its magnetic orders. PBE0 then relaxes it again on a coarser k-mesh, and its energy is corrected to the usual mesh by the change that r²SCAN shows between the two. In HSE06, where we tested it, that leaves an error of about 2 meV per atom in an insulator, and up to 20 in a metal. Where both functionals give a crystal no moments and a gap of over 0.15 eV, and r²SCAN shows that the coarser mesh displaces its structure, that is corrected in the same way."}, "notes": ["Eu's 4f electrons are in the valence. Functionals often place such levels poorly, and we haven't tested PBE0 on them."], "caution": "Some of these results are doubtful; see the notes after them.", "structure": {"cell": {"a": 6.351, "b": 6.895, "c": 8.029, "beta": 126.04}, "sites": [["Eu", "4e", 0.1896, 0.1564, 0.2822], ["P", "4e", 0.3088, 0.6609, 0.1972], ["O", "4e", 0.1195, 0.6656, 0.6166], ["O", "4e", 0.1846, 0.5036, 0.2486], ["O", "4e", 0.3419, 0.6005, 0.0297], ["O", "4e", 0.4116, 0.2103, 0.1219]], "relaxed_in": "PBE0", "starting_structure": "a measured one from the Crystallography Open Database", "before_relaxation": {"space_group": "P2_1/c", "cell": {"a": 6.349, "b": 6.862, "c": 8.017, "beta": 126.26}, "sites": [["Eu", "4e", 0.1839, 0.156, 0.2815], ["P", "4e", 0.3101, 0.6615, 0.1971], ["O", "4e", 0.1184, 0.665, 0.6167], ["O", "4e", 0.1896, 0.5012, 0.2487], ["O", "4e", 0.3373, 0.6022, 0.0257], ["O", "4e", 0.4085, 0.2135, 0.1204]]}}, "values": {"volume_Å3_per_atom": 11.85, "density_g_per_cm3": 5.77, "formation_energy_eV_per_atom": -2.874, "band_gap_eV": 3.78, "least_direct_gap_eV": 3.78, "magnetic_order": "ferromagnetic", "net_spin_moment_μB_per_formula_unit": 6.0, "largest_atomic_spin_moment_μB": 5.92}, "measured": ["Measured at an unlisted temperature: a = 6.349 Å, b = 6.862 Å, c = 8.017 Å and β = 126.26° (Ni et al., American Mineralogist 80, 21, 1995; COD 9001652). The relaxed volume is 0.9% larger. In the measured cell, the relaxed fractional coordinates put every atom within 0.04 Å of its measured place."], "notes_on_the_results": {"notes": ["Relaxed EuPO₄: space group P2_1/c, 24 atoms in the primitive cell, 11.85 Å³ per atom, 5.77 g/cm³", "Neighbours: Eu has 9 O at 2.40 to 2.81 Å [1 more O at 3.24 Å]. P has 4 O (2 at 1.53 and 2 at 1.54 Å). O1 has 1 P at 1.54 Å and 3 Eu (1 at 2.49, 1 at 2.59 and 1 at 2.81 Å). O2 has 1 P at 1.53 Å and 2 Eu at 2.41 and 2.48 Å. O3 has 1 P at 1.54 Å and 2 Eu at 2.40 and 2.45 Å. O4 has 1 P at 1.53 Å and 2 Eu at 2.40 and 2.43 Å. The shortest Eu–P distance is 3.09 Å.", "Formation energy: −2.874 eV per atom, from distorted bcc Eu (space group Cmme, antiferromagnetic in the lowest state that our search found in PBE0), black P (space group Cmce; measured enthalpies start from red P or else from white P, which lies higher) and O₂ molecules.", "A moment of about 6 μB marks Eu as trivalent, or nearly so. The real trivalent ion has no moment in its ground state, since its orbital moment, which is left out here, cancels its spin. Functionals also tend to put its one empty majority-spin 4f level too low, which can make a gap far too narrow.", "Magnetism: ferromagnetic, with a net moment of 6.00 μB per formula unit (μ₀M = 0.984 T). The moments within atomic spheres, whose radii are about 0.4 of each atom's shortest bond and so grow with it, are Eu 5.92 μB. r²SCAN searched the magnetic orders from 13 collinear starts, and its best with opposed spins was then relaxed in PBE0 too. In PBE0 that lies 0.0 meV per Eu above parallel spins, which is too little to rank them. In r²SCAN itself, the best order with opposed spins lies 2.2 meV per Eu above parallel spins.", "r²SCAN had relaxed the crystal to 11.89 Å³ per atom.", "Band gap (PBE0): 3.78 eV, direct, at a point near k = (0.46, 0, 0.08). Both edges belong to the majority spin. On this structure r²SCAN's gap is 0.38 eV, from a point near k = (0.32, 0, 0.24) to a point near k = (0.52, 0.29, −0.07), and its least direct gap within one spin is 0.39 eV. Here k is in the reciprocal axes of the conventional cell."], "on_the_method": {"caveats": ["A moment of about 6 μB marks Eu as trivalent, or nearly so. The real trivalent ion has no moment in its ground state, since its orbital moment, which is left out here, cancels its spin. Functionals also tend to put its one empty majority-spin 4f level too low, which can make a gap far too narrow."]}}, "run_times": {"this_calculation": ["The learned potential PET-OMat, first guess at the structure, which DFT may not use (24 atoms): 8 s on 4 vCPUs (AMD EPYC).", "r²SCAN single point, 2 runs (24 atoms, spin-polarised): 17 s (24 k-points) and 23 s (36 k-points) on 4 vCPUs (AMD EPYC).", "r²SCAN single point, 21 runs (spin-polarised): from 8 s (24 atoms, 40 k-points, light settings) to 49 s (48 atoms, 72 k-points) on 16 vCPUs, summing to 6.2 min.", "r²SCAN relaxation (24 atoms, 72 k-points, spin-polarised, 6 steps): 55 s on 16 vCPUs (Intel Xeon).", "PBE0 single point, 2 runs (24 atoms, 24 k-points, spin-polarised): 78 s to 1.7 min each on 16 vCPUs (Intel Xeon).", "PBE0 single point (48 atoms, 12 k-points, spin-polarised): 59 s on 32 vCPUs (AMD EPYC).", "PBEsol+U single point, 4 runs (spin-polarised): from 10 s (24 atoms, 12 k-points) to 23 s (48 atoms, 8 k-points) on 4 vCPUs (AMD EPYC), summing to 61 s.", "PBEsol+U search for the lowest filling of the orbitals (24 atoms, 12 k-points, spin-polarised, light settings): 2.0 min on 4 vCPUs (AMD EPYC).", "PBEsol+U search for the lowest filling of the orbitals (48 atoms, 8 k-points, spin-polarised, light settings): 2.1 min on 16 vCPUs (AMD EPYC).", "PBE0 single point (24 atoms, 24 k-points, spin-polarised): 8.0 min on 16 vCPUs (AMD EPYC).", "PBE0 single point (48 atoms, 12 k-points, spin-polarised): 26 min on 32 vCPUs (AMD EPYC).", "PBE0 relaxation (24 atoms, 24 k-points, spin-polarised, 5 steps): 4.5 min on 16 vCPUs (Intel Xeon).", "PBE0 relaxation (48 atoms, 12 k-points, spin-polarised, 5 steps): 4.0 min on 32 vCPUs (AMD EPYC).", "r²SCAN single point with band energies, 2 runs (24 atoms, 144 k-points, spin-polarised): 28 s (bands at 57 k-points) and 57 s (bands at 164 k-points) on 16 vCPUs (Intel Xeon).", "PBE0 single point with band energies (24 atoms, 24 k-points, bands at 4 k-points, spin-polarised): 78 s on 16 vCPUs (AMD EPYC).", "Together these used 24 vCPU-hours."]}}